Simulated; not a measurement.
{"formula": "EuHfS3", "space_group": "Pnma", "property": "band gap and magnetic moments under pressure", "method": {"name": "r²SCAN, from cells of slightly less and more volume with the shape and atoms relaxed, at 0 K", "program": "dft", "known_error": "In our tests of r²SCAN on nine mostly stiff crystals without moments, the gap's dE/d ln V was on average 1.0 eV from the measured one and its dE/dP 7 meV per GPa, though a soft crystal's error per GPa can be many times that, and those tests say nothing of a magnet's slopes."}, "notes": ["The remaining notes are on the crystal's structure and ground state.", "r²SCAN can make the volume of a compound of divalent Eu 5% too small.", "r²SCAN puts europium's filled 4f states too high, so the real gap may be much wider than r²SCAN's.", "With spin–orbit coupling a gap in r²SCAN is usually too narrow, so it needn't be nearer the real one than the gap without.", "r²SCAN can choose the wrong magnetic order, or give one to a crystal that really has none."], "caution": "Some of these results are doubtful; see the notes after them.", "values": {"gap_slope_with_pressure_meV_per_GPa": 1.8, "gap_slope_with_log_volume_eV": -0.14, "least_direct_gap_slope_with_log_volume_eV": -0.14, "log_moment_slope_with_log_volume": 0.05, "hydrostatic_bulk_modulus_GPa": 76.1}, "structure": {"cell": {"a": 7.09, "b": 9.639, "c": 6.607}, "sites": [["Eu", "4c", 0.0901, 0.25, 0.469], ["Hf", "4a", 0, 0, 0], ["S", "4c", 0.4768, 0.25, 0.6089], ["S", "8d", 0.1933, 0.5543, 0.6859]], "relaxed_in": "r²SCAN", "starting_structure": "a calculated one from the Materials Project"}, "ground_state": {"method": "r²SCAN", "program": "dft", "energy_above_hull_meV_per_atom": 0, "band_gap_eV": 0.15, "band_gap_with_spin_orbit_eV": 0.0, "magnetic_order": "antiferromagnetic"}, "notes_on_the_results": {"notes": ["With 1% less and more volume (steps of 0.01 in ln V), and the shape and atoms relaxed, in the same magnetic order, the pressure changes by +0.77 and −0.75 GPa, which is a bulk modulus of 76.1 GPa. Each 1% of volume changes a by 0.20%, b by 0.32% and c by 0.48%.", "The r²SCAN gap changes by +2 meV when squeezed and by −1 meV when stretched, so dE/d ln V is −0.14 eV and dE/dP is 1.8 meV per GPa.", "The gap stays direct, so the least direct gap has nearly the same slope.", "The integral of the spin density's size, which is 1.41 μB per atom, changes by −0.05% when squeezed and by +0.05% when stretched, so d ln m/d ln V is 0.05.", "A slope of under 1 eV in the volume is within the method's error, so even its sign is unsure.", "Spin–orbit coupling closes the gap in r²SCAN, so these values, which leave it out, may be far off."]}, "run_times": {"this_property": ["r²SCAN relaxation in a fixed cell, 6 runs (20 atoms, 96 k-points, spin-polarised): from 46 s (1 step) to 1.9 min (4 steps) on 16 vCPUs (AMD EPYC), summing to 8.6 min.", "r²SCAN single point with band energies, 3 runs (20 atoms, 96 k-points, bands at 73 k-points, spin-polarised): 64 to 80 s each on 16 vCPUs (AMD EPYC), summing to 3.5 min.", "Together these used 3.2 vCPU-hours."]}}